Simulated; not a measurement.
{"formula": "Cd2GeP4", "space_group": "Pnma", "property": "point defect", "of": {"defect": "interstitial H"}, "method": {"name": "HSE06 supercell at one k-point, with the atoms held where r²SCAN left them after a search in PBEsol, and corrected for its size", "program": "VASP 6.6.1, with our DFT code for the band gap and the permittivities, and pydefect 0.10.1 for the correction"}, "notes": ["Charges from +1 to −1 were calculated, in a supercell of 56 atoms whose images lie 10.0 Å apart. There, at one mean-value k-point, away from Γ, VASP relaxed twelve defect structures with PBEsol, and then, with r²SCAN, the best at each charge that the defect held. A relaxation stops, often at its first step in the second functional, once it is predicted to gain under 4 meV more in the first or 8 meV in the second, and that gain is counted. One that runs out of steps may have up to 50 meV left. The size correction (after Kumagai and Oba) uses a static permittivity of 13.5 to 15.4 by axis.", "Only its likeliest places were calculated, so a lower one may have been missed. Only the nearest neighbours are listed, so longer bonds may be left out."], "structure": {"cell": {"a": 7.056, "b": 7.043, "c": 12.35}, "sites": [["Cd", "8d", 0.0914, 0.0185, 0.1331], ["Ge", "4c", 0.418, 0.25, 0.9206], ["P", "4c", 0.0959, 0.25, 0.4168], ["P", "4c", 0.0992, 0.25, 0.9621], ["P", "8d", 0.0433, 0.5151, 0.6708]], "relaxed_in": "r²SCAN", "starting_structure": "a guess, made by putting other elements into another crystal's structure, and relaxing or resizing it with learned potentials"}, "values": {"host_band_gap_eV": 1.26, "stable_charges": [1, -1], "transition_levels": [{"charges": "+1/-1", "above_valence_band_eV": 1.05, "below_conduction_band_eV": 0.22}]}, "ground_state": {"method": "r²SCAN", "program": "our DFT code", "energy_above_hull_meV_per_atom": 31, "magnetic_order": "none"}, "notes_on_the_results": {"notes": ["VASP then ran HSE06 on three of the defect's structures and on the perfect cell, with the atoms held. Those are the states that were stable in r²SCAN or might become so, and the hybrid hasn't tested any other charge. The valence-band top is the perfect cell's highest level, moved by r²SCAN's step from its k-point to the true top, and the gap of 1.3 eV is HSE06's by our DFT code.", "As the Fermi level rises through the gap, the defect's charge goes from +1 to −1. (+1/−1) lies 1.05 eV above the valence-band top and 0.22 eV below the conduction-band bottom. It takes more than one electron at once (negative U), and there the charge 0 lies 0.20 eV higher by a hydrogen-like estimate.", "Counting from the valence-band top, the study from r²SCAN's energies, in the same gap, has (+1/−1) at 0.98 eV.", "At a charge of +1, it has 1 P at 1.42 Å. At a charge of −1, it has 1 P at 1.48 Å.", "The remaining notes are on the crystal's structure and ground state.", "At its size, the gap in r²SCAN is typically 20 to 40% too narrow, by our tests, and can be under half the real one."], "on_the_method": {"known_error": "This sort of defect wasn't checked systematically, but donors' levels deeper than 0.1 eV were 0.3 eV from measured ones on average, and anion vacancies' 0.5 eV."}}, "run_times": {"this_property": ["Our DFT code, r²SCAN single point (28 atoms, 18 k-points): 19 s on 4 vCPUs (AMD EPYC).", "Our DFT code, HSE06 single point with band energies (28 atoms, 24 k-points, bands at 6 k-points): 4.4 min on 32 vCPUs (AMD EPYC).", "Our DFT code, r²SCAN single point with band energies (28 atoms, 32 k-points, bands at 4 k-points): 36 s on 4 vCPUs (AMD EPYC).", "Our DFT code, r²SCAN DFPT Γ-point phonons, permittivity and Born charges with their ground state (28 atoms, 48 k-points, 320-point k-mesh for the density and further k-points of its own for the field's response): 7.6 min on 16 vCPUs (AMD EPYC).", "pydefect, finite-size charge corrections, 14 runs: 2 s each on 4 vCPUs (Intel Xeon), summing to 28 s.", "Its runs, timed or not, include those on the perfect crystal, and the semilocal search for the defect's structures."]}}